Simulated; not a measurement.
{"formula": "NaYbAs2O7", "space_group": "C2", "property": "effective masses", "method": {"name": "r²SCAN without spin–orbit coupling or phonons, as the bare bands' conductivity masses, averaged over each edge's carriers at 300 K", "program": "The DFT code and BoltzTraP2 26.3.1"}, "notes": ["A carrier's mass is the harmonic mean over directions.", "The distance to the next band is the least at one k-point, among the states within 0.1 eV of the edge.", "A density-of-states mass is that of one band with both spins which would hold as many carriers.", "Spin–orbit coupling on its heavy atoms can change the masses markedly.", "The moments are held in their order, which a real crystal may have lost at 300 K. Another order, even of nearly the same energy, can halve or double a heavy mass.", "Values are capped at 50 mₑ. A heavier mass is only rough, and the interpolation's noise can make it far too light.", "Coordinates of k are in the reciprocal axes of the conventional cell.", "The remaining notes are on the crystal's structure and ground state.", "r²SCAN binds trivalent Yb too weakly, by about 0.6 eV for each Yb atom beyond its usual error, and divalent YbCl₂ by 0.4, in our tests against measurement. It also puts Yb's filled 4f levels too high, which narrows the gap of a compound of divalent Yb or closes it.", "Beside the open 4f shell of trivalent Ce, Eu or Yb, the gap in r²SCAN usually opens at the 4f levels, and was 4 to 8 times too narrow in our tests on five oxides.", "With spin–orbit coupling a gap in r²SCAN is usually too narrow, so it needn't be nearer the real one than the gap without.", "r²SCAN can choose the wrong magnetic order, or give one to a crystal that really has none."], "caution": "Some of these results are doubtful; see the notes after them.", "values": {"electron_mass_mₑ": 38, "electron_masses_by_direction_mₑ": {"at 23° from [101]": 25, "along b": 32, "at 2° from [10−1]": "over 50"}, "electron_density_of_states_mass_mₑ": 17, "effective_density_of_conduction_states_at_300_K_per_cm3": 1.8e+21, "conduction_bottom_at": "zone-boundary point k = (0, 0, 0.5)", "distance_to_the_next_conduction_band_of_its_spin_eV": 2.78, "distance_to_the_conduction_bottom_of_the_other_spin_eV": 2.85, "hole_mass_mₑ": 12, "hole_masses_by_direction_mₑ": {"along b": 8.2, "at 6° from [101]": 11, "at 20° from c": 27}, "hole_density_of_states_mass_mₑ": 7.9, "effective_density_of_valence_states_at_300_K_per_cm3": 5.6e+20, "valence_top_at": "Γ", "distance_to_the_next_valence_band_of_its_spin_eV": 0.02, "distance_to_the_valence_top_of_the_other_spin_eV": 0.56}, "structure": {"cell": {"a": 7.065, "b": 9.067, "c": 4.939, "beta": 102.31}, "sites": [["Na", "2a", 0, 0, 0], ["Yb", "2a", 0, 0.6154, 0], ["As", "4c", 0.2132, 0.2869, 0.4152], ["O", "2b", 0, 0.2192, 0.5], ["O", "4c", 0.1263, 0.7992, 0.2847], ["O", "4c", 0.1759, 0.4484, 0.2529], ["O", "4c", 0.244, 0.6507, 0.7919]], "relaxed_in": "r²SCAN", "starting_structure": "a calculated one from the Alexandria database"}, "ground_state": {"method": "r²SCAN", "program": "dft", "energy_above_hull_meV_per_atom": 4, "magnetic_order": "ferromagnetic", "kind_of_order_is_decided_in_this_method": false}, "notes_on_the_results": {"notes": ["Electrons, whose edge lies at the zone-boundary point k = (0, 0, 0.5): 24.6 mₑ at 23° from [101], 31.8 along b and 140 at 2° from [10−1], with a harmonic mean of 37.8. Their density-of-states mass, that of one band with both spins which would hold as many carriers as all their valleys do, is 17.2 mₑ. At the edge's own wavevector, the next band of its spin lies 4.36 eV higher. Among the states within 0.1 eV of the edge, that vertical distance falls to about 2.78 eV. The other spin's edge lies about 2.85 eV higher.", "HSE06 puts the valence top at zone-boundary point k = (0, 0, 0.5), so the holes' masses may differ from these.", "The gap of these bands, 0.98 eV, is well under HSE06's, 5.21, so their edges may be other states than the real ones, or have other shapes.", "The remaining notes are on the crystal's structure and ground state.", "The magnetic order is undecided, since the lowest states are too close to rank with confidence.", "The gap depends on the order: in r²SCAN and on the same k-points, another state, with opposed spins and no net moment, has a gap that is 0.06 eV wider."], "on_the_method": {"known_error": "We have no test on magnets or on bands as narrow as its electrons' and holes', whose masses depend strongly on the functional, and whose real carriers often hop as small polarons."}}, "run_times": {"this_property": ["r²SCAN single point with band energies, 4 runs (11 atoms, 288 k-points, spin-polarised): from 53 s (bands at 203 k-points) to 87 s (bands at 320 k-points) on 16 vCPUs (Intel Xeon), summing to 4.2 min.", "BoltzTraP2, band interpolation and Boltzmann transport (11 atoms, 4 bands, 272 irreducible k-points): 4 s on 4 vCPUs (AMD EPYC).", "Together these used 68 vCPU-minutes."]}}